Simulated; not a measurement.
{"formula": "SrGaGe", "space_group": "P6_3/mmc", "property": "vacancy", "of": {"defect": "Ge vacancy", "ends_as": "Ga on Ge's site, 4.9 Å from a vacancy of Ga", "charge": 0}, "method": {"name": "r²SCAN supercell, relaxed in a fixed cell", "program": "dft", "known_error": "In 25 pure metals the vacancy's energy was 0.3 eV from the measured one on average and up to 1.1 eV off; no alloy or metallic compound was checked, and of magnetic compounds only two oxides, whose O vacancies were 0.3 and 0.9 eV too high."}, "notes": ["It is in a supercell of 84 atoms that repeats every 11.3 Å.", "Its cell was run without spin, so no moment was looked for.", "In the compound the chemical potential of Ge is at most its element's, and wherever it is lower, the vacancy costs less by as much."], "caution": "The crystal's structure or ground state is in some doubt; see the notes after the results.", "values": {"formation_energy_with_its_atom_put_in_its_element_eV": 0.57, "the_same_with_no_atom_moved_eV": 2.19, "element_as": "Ge (space group Fd-3m)", "change_of_net_moment_muB": null}, "structure": {"cell": {"a": 4.256, "c": 19.039}, "sites": [["Sr", "2a", 0, 0, 0], ["Sr", "2b", 0, 0, 0.25], ["Ga", "4f", "1/3", "2/3", 0.1437], ["Ge", "4f", "1/3", "2/3", 0.6122]], "relaxed_in": "r²SCAN", "starting_structure": "a calculated one from the Materials Project"}, "ground_state": {"method": "r²SCAN", "program": "dft", "energy_above_hull_meV_per_atom": 0, "magnetic_order": "none"}, "notes_on_the_results": {"notes": ["Relaxing moves the nearest atoms: 3 Ga by 0.05 Å inwards. One Ga atom moves into the empty site and leaves its own, so the defect is an antisite, 4.9 Å from a vacancy of Ga. The distances that shorten by 0.4 Å or more, to under 3.6 Å, are 3 Ga–Ga from 6.00 to 2.46 Å and 3 Ga–Sr from 7.89 to 3.52 Å.", "A learned potential (PET-OMat) gave DFT its first guess, and found no other low minimum by pushing the atoms around this vacancy. The potential also relaxed nearby atoms of other elements into the empty site. Only its lowest result was a further starting structure for DFT, with one Ga moved in from 4.9 Å away, though the nearest Ga lies at 2.5 Å. That led to the lowest form. A form with the site still empty could persist behind a barrier, which wasn't calculated. Such a search can miss a still lower form. Also relaxed: the same site from its first guess, 1.12 eV higher (its largest move is Ga's 0.37 Å).", "The remaining notes are on the crystal's structure and ground state.", "Learned potentials relaxed some other structures of this formula and put them higher, and DFT didn't calculate them, so one may still be lower."]}, "run_times": {"this_property": ["The learned potential PET-OMat, relaxations of a supercell with a vacancy (83 atoms, 1 defect position): 45 s on 16 vCPUs (AMD EPYC).", "r²SCAN relaxation in a fixed cell, 2 runs (83 atoms, 18 k-points): 2.4 min (7 steps) and 3.3 min (8 steps) on 16 vCPUs (AMD EPYC).", "r²SCAN single point, 2 runs (12 atoms): 11 s (126 k-points) and 28 s (525 k-points) on 4 vCPUs (AMD EPYC).", "r²SCAN single point, 2 runs (83 atoms): 82 s (18 k-points) and 2.6 min (75 k-points) on 16 vCPUs (AMD EPYC).", "r²SCAN relaxation in a fixed cell, 2 runs (18 k-points, 5 steps): 3.9 min (83 atoms) and 5.4 min (84 atoms) on 16 vCPUs (Intel Xeon).", "r²SCAN single point (83 atoms, 75 k-points): 2.5 min on 16 vCPUs (Intel Xeon).", "Together these used 6.0 vCPU-hours.", "Its runs, timed or not, include those on the perfect crystal, but not any shared ones behind its element's energy.", "Besides those, the learned potential PET-OMat, relaxations with an atom of another element moved into the empty site: 19 min on 16 vCPUs (AMD EPYC), for 64 vacancies at once."]}}